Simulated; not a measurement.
{"material": "Pb(001) on Ti₂N(111) (anti-rutile structure)", "family": "metal films on conducting carbides and nitrides", "design": {"metal": "Pb(001)", "substrate": "Ti2N(111)"}, "interface": "Pb(001) on Ti₂N(111) (anti-rutile structure)", "metal_structure": "fcc", "model": "A clean film on a clean face, at 0 K. It is strained to a common cell with at least six of its atoms to a layer, and never to a smaller one or a multiple of that, even where the two lattices match, so it usually meets the face at many different sites. The work of adhesion is the work to part them, or twice the metal's surface energy if that is less. The contact angle follows from it by the Young–Dupré equation.", "method": "r²SCAN+rVV10 with PAW at 450 eV, in the DFT code. The learned potential PET-MAD searched for the face's reconstruction and the film's placing, and DFT relaxed the lowest that it found, with the ceramic's lower half held and the film's outer layers rigid. There is no dipole correction. Each material's crystal and surface energy, and an insulator's band edges, were calculated once beforehand, and aren't among this design's timed runs.", "check_against_measurements": {"summary": "The work of adhesion was compared with published wetting, mostly read at second hand (Samsonov 1980, Xiao 1996, Nicholas 1998, Frage 2002, and others). Nearly all is of liquid drops, whose works were divided by 0.78, the median ratio of the liquids' measured tensions to the calculated surface energies. Only six pairs on these crystals were scored, too few for a verdict. Changes between Ag, Cu, Co and Ni on TiN were 0.89 J/m² off, against 1.68 for predicting none. The one change of substrate was 2.7 J/m² off, against a single doubtful angle for Co on ZrN, so the least change is supported only for a change of metal. On TiN and TiC, Ag, Cu, Co and Sn came out 0.5 to 1.2 J/m² too high. Pairs that reacted in the laboratory or were disputed were left out, though some are allowed here, such as Co on TiC. The angle was not scored, and the height is unchecked. Those six are all on the rock salt structure. Two that were found later, Cu on Mo₂C and Ag on Ti₂SnC, were missed by 0.1 and 0.2 J/m². The second was calculated to wet fully, so its value is just twice silver's surface energy. The other structures are unchecked, as are films of Sb, Bi and compounds.", "properties": {"work of adhesion": {"bar": "missed, with an error in a change of 1.30 J/m² where at most 0.45 was allowed, on 4 independent changes where 8 were needed", "least_change_taken_as_resolved": "1.5 J/m²"}}}, "caution": "Some of these results are doubtful; see the notes after them.", "work_of_adhesion_J_per_m2": 0.93, "work_to_part_J_per_m2": 1.49, "work_to_part_before_sides_relax_J_per_m2": 1.93, "work_to_part_by_PET_MAD_J_per_m2": 1.3, "given_back_as_sides_relax_J_per_m2": {"film": 0.3, "ceramic": 0.14}, "contact_angle_degrees": 0, "metal_surface_energy_J_per_m2": 0.47, "ceramic_surface_energy_mean_of_both_faces_J_per_m2": 2.54, "first_layer_above_highest_ceramic_atom_angstrom": 2.45, "first_layer_to_nearest_ceramic_atom": {"Pb–Ti": {"least_angstrom": 2.81, "mean_angstrom": 2.97, "film_atoms": 8, "film_atoms_near_the_least": 7, "near_means_within_angstrom": 0.35}, "Pb–N": {"least_angstrom": 3.0, "mean_angstrom": 3.41, "film_atoms": 8, "film_atoms_near_the_least": 3, "near_means_within_angstrom": 0.35}}, "in_the_top_angstrom_of_a_cell_of_the_bare_face": "2 N and 4 Ti", "area_angstrom2": 96.3, "film_principal_strains": [-0.0059, -0.0133], "angle_as_laid_between_film_shortest_in_plane_bond_and_face_shortest_repeat_degrees": 37.1, "k_mesh": [4, 2, 1], "crystals": ["Ti₂N is indexed in P42/mnm, with a = 4.925 Å, c = 3.019 Å, as DFT relaxed it. It started from the Crystallography Open Database's entry 1100031, which PET-MAD relaxed first."], "structure_relaxed_by_PET_MAD": {"cell_angstrom": [[-4.199, 5.557, 0.0], [-8.931, -11.114, 0.0], [0.0, 0.0, 28.628]], "elements": ["Ti", "Ti", "Ti", "Ti", "Ti", "Ti", "Ti", "Ti", "Ti", "N", "N", "N", "Ti", "Ti", "Ti", "N", "N", "N", "Ti", "Ti", "Ti", "N", "N", "N", "Ti", "Ti", "Ti", "Ti", "Ti", "Ti", "Ti", "Ti", "Ti", "N", "N", "N", "Ti", "Ti", "Ti", "Ti", "Ti", "Ti", "Ti", "Ti", "Ti", "N", "N", "N", "Ti", "Ti", "Ti", "N", "N", "N", "Ti", "Ti", "Ti", "Ti", "Ti", "Ti", "Ti", "Ti", "Ti", "N", "N", "N", "Ti", "Ti", "Ti", "N", "N", "N", "Pb", "Pb", "Pb", "Pb", "Pb", "Pb", "Pb", "Pb", "Pb", "Pb", "Pb", "Pb", "Pb", "Pb", "Pb", "Pb", "Pb", "Pb", "Pb", "Pb", "Pb", "Pb", "Pb", "Pb", "Pb", "Pb", "Pb", "Pb", "Pb", "Pb", "Pb", "Pb"], "positions_angstrom": [[-4.403, -3.347, 5.558], [-2.825, 2.21, 5.558], [-10.179, -3.347, 5.558], [-5.68, 2.614, 5.78], [-8.835, -8.5, 5.78], [-7.257, -2.943, 5.78], [-3.261, -0.633, 5.756], [-10.615, -6.19, 5.756], [-9.037, -0.633, 5.756], [-6.029, -4.554, 5.5], [-4.451, 1.003, 5.5], [-11.805, -4.554, 5.5], [-0.312, -0.209, 5.914], [-7.666, -5.766, 5.914], [-6.088, -0.209, 5.914], [-3.154, -2.378, 6.795], [-10.508, -7.935, 6.795], [-8.931, -2.378, 6.795], [-5.968, -4.508, 7.736], [-4.391, 1.049, 7.736], [-11.745, -4.508, 7.736], [-0.282, -0.206, 7.95], [-7.636, -5.763, 7.95], [-6.059, -0.206, 7.95], [-7.281, 1.461, 7.94], [-1.505, 1.461, 7.94], [-8.859, -4.095, 7.94], [-4.805, -1.84, 7.915], [-3.228, 3.717, 7.915], [-6.383, -7.396, 7.915], [-1.933, -1.424, 8.15], [-9.287, -6.981, 8.15], [-7.709, -1.424, 8.15], [-4.732, -3.576, 9.091], [-3.155, 1.981, 9.091], [-10.509, -3.576, 9.091], [-0.134, -0.208, 10.017], [-7.499, -5.746, 10.019], [-5.893, -0.229, 10.022], [-4.59, -5.204, 10.362], [-3.015, 0.361, 10.396], [-10.369, -5.193, 10.391], [-6.453, -3.076, 10.14], [-4.87, 2.496, 10.161], [-8.017, -8.609, 10.164], [-1.833, -1.358, 10.257], [-9.187, -6.912, 10.247], [-7.602, -1.372, 10.235], [-3.583, -2.466, 10.394], [-10.928, -8.036, 10.385], [-9.339, -2.498, 10.39], [-6.458, -4.653, 11.392], [-4.866, 0.887, 11.386], [-12.231, -4.648, 11.383], [-1.746, -1.443, 12.331], [-9.091, -6.992, 12.3], [-7.498, -1.436, 12.285], [-4.425, -0.7, 12.67], [-11.768, -6.263, 12.569], [-5.98, -6.276, 12.534], [-6.662, 1.324, 12.322], [-9.816, -9.783, 12.351], [-8.234, -4.235, 12.436], [-3.468, -2.478, 12.505], [-10.822, -8.029, 12.494], [-9.229, -2.478, 12.499], [-5.169, -3.533, 12.632], [-3.602, 2.023, 12.664], [-10.955, -3.522, 12.685], [-2.605, 0.293, 12.6], [-9.981, -5.264, 12.6], [-8.376, 0.282, 12.574], [-3.192, -1.014, 15.57], [-6.434, -2.334, 14.992], [-9.74, -3.851, 15.574], [-13.028, -6.909, 15.041], [-5.443, 1.293, 15.0], [-8.665, 0.385, 15.472], [-7.548, -6.236, 14.905], [-8.845, -9.19, 15.039], [-1.012, -0.921, 18.032], [-4.082, -2.894, 18.032], [-6.877, -4.968, 18.012], [-9.824, -6.642, 17.502], [-3.064, 1.822, 17.474], [-5.967, 0.016, 17.986], [-8.8, -2.02, 18.006], [-11.898, -3.912, 18.049], [-3.7, -0.343, 20.651], [-6.457, -2.427, 20.651], [-9.215, -4.51, 20.651], [-11.973, -6.594, 20.651], [-5.799, 2.436, 20.651], [-8.557, 0.352, 20.651], [-7.115, -7.289, 20.651], [-9.873, -9.373, 20.651], [-1.271, -0.69, 23.128], [-4.029, -2.774, 23.128], [-6.786, -4.858, 23.128], [-9.544, -6.942, 23.128], [-3.37, 2.088, 23.128], [-6.128, 0.004, 23.128], [-8.886, -2.079, 23.128], [-11.644, -4.163, 23.128]]}, "structure_relaxed_by_DFT": {"cell_angstrom": [[-4.199, 5.557, 0.0], [-8.931, -11.114, 0.0], [0.0, 0.0, 28.628]], "elements": ["Ti", "Ti", "Ti", "Ti", "Ti", "Ti", "Ti", "Ti", "Ti", "N", "N", "N", "Ti", "Ti", "Ti", "N", "N", "N", "Ti", "Ti", "Ti", "N", "N", "N", "Ti", "Ti", "Ti", "Ti", "Ti", "Ti", "Ti", "Ti", "Ti", "N", "N", "N", "Ti", "Ti", "Ti", "Ti", "Ti", "Ti", "Ti", "Ti", "Ti", "N", "N", "N", "Ti", "Ti", "Ti", "N", "N", "N", "Ti", "Ti", "Ti", "Ti", "Ti", "Ti", "Ti", "Ti", "Ti", "N", "N", "N", "Ti", "Ti", "Ti", "N", "N", "N", "Pb", "Pb", "Pb", "Pb", "Pb", "Pb", "Pb", "Pb", "Pb", "Pb", "Pb", "Pb", "Pb", "Pb", "Pb", "Pb", "Pb", "Pb", "Pb", "Pb", "Pb", "Pb", "Pb", "Pb", "Pb", "Pb", "Pb", "Pb", "Pb", "Pb", "Pb", "Pb"], "positions_angstrom": [[-4.403, -3.347, 5.558], [-2.825, 2.21, 5.558], [-10.179, -3.347, 5.558], [-5.68, 2.614, 5.78], [-8.835, -8.5, 5.78], [-7.257, -2.943, 5.78], [-3.261, -0.633, 5.756], [-10.615, -6.19, 5.756], [-9.037, -0.633, 5.756], [-6.029, -4.554, 5.5], [-4.451, 1.003, 5.5], [-11.805, -4.554, 5.5], [-0.312, -0.209, 5.914], [-7.666, -5.766, 5.914], [-6.088, -0.209, 5.914], [-3.154, -2.378, 6.795], [-10.508, -7.935, 6.795], [-8.931, -2.378, 6.795], [-5.968, -4.508, 7.736], [-4.391, 1.049, 7.736], [-11.745, -4.508, 7.736], [-0.282, -0.206, 7.95], [-7.636, -5.763, 7.95], [-6.059, -0.206, 7.95], [-7.281, 1.461, 7.94], [-1.505, 1.461, 7.94], [-8.859, -4.095, 7.94], [-4.805, -1.84, 7.915], [-3.228, 3.717, 7.915], [-6.383, -7.396, 7.915], [-1.933, -1.424, 8.15], [-9.287, -6.981, 8.15], [-7.709, -1.424, 8.15], [-4.732, -3.576, 9.091], [-3.155, 1.981, 9.091], [-10.509, -3.576, 9.091], [-0.149, -0.194, 10.019], [-7.507, -5.736, 10.023], [-5.908, -0.216, 10.017], [-4.619, -5.233, 10.333], [-3.04, 0.336, 10.363], [-10.398, -5.227, 10.358], [-6.438, -3.079, 10.142], [-4.851, 2.498, 10.172], [-8.0, -8.612, 10.165], [-1.837, -1.365, 10.248], [-9.189, -6.921, 10.244], [-7.608, -1.382, 10.228], [-3.562, -2.502, 10.376], [-10.907, -8.071, 10.371], [-9.322, -2.53, 10.371], [-6.444, -4.656, 11.406], [-4.845, 0.876, 11.384], [-12.218, -4.658, 11.391], [-1.756, -1.459, 12.314], [-9.097, -7.016, 12.293], [-7.499, -1.46, 12.266], [-4.434, -0.742, 12.65], [-11.769, -6.307, 12.55], [-5.982, -6.309, 12.536], [-6.651, 1.292, 12.306], [-9.808, -9.825, 12.356], [-8.23, -4.26, 12.456], [-3.46, -2.519, 12.486], [-10.806, -8.07, 12.479], [-9.221, -2.508, 12.476], [-5.16, -3.574, 12.654], [-3.596, 1.99, 12.689], [-10.954, -3.554, 12.696], [-2.617, 0.273, 12.588], [-9.993, -5.298, 12.583], [-8.384, 0.25, 12.552], [-3.192, -1.174, 15.458], [-6.486, -2.359, 14.967], [-9.739, -3.88, 15.479], [-13.112, -7.03, 14.938], [-5.481, 1.102, 14.932], [-8.802, 0.499, 15.51], [-7.551, -6.327, 14.864], [-8.846, -9.276, 15.032], [-1.11, -0.829, 17.893], [-4.011, -2.792, 18.046], [-6.877, -4.927, 17.929], [-9.678, -6.734, 17.262], [-3.148, 1.787, 17.218], [-5.996, 0.024, 17.908], [-8.861, -2.084, 17.918], [-11.732, -4.11, 17.976], [-3.701, -0.353, 20.452], [-6.459, -2.436, 20.452], [-9.216, -4.52, 20.452], [-11.974, -6.604, 20.452], [-5.801, 2.426, 20.452], [-8.558, 0.342, 20.452], [-7.117, -7.299, 20.452], [-9.875, -9.382, 20.452], [-1.272, -0.7, 22.929], [-4.03, -2.784, 22.929], [-6.788, -4.868, 22.929], [-9.546, -6.951, 22.929], [-3.372, 2.078, 22.929], [-6.13, -0.005, 22.929], [-8.887, -2.089, 22.929], [-11.645, -4.173, 22.929]]}, "work_of_adhesion_is_capped": "The calculated work to part is larger than the metal's own work of cohesion, so the work of adhesion is the latter. The work to part is the interface's, and a margin of under about 0.1 J/m² doesn't settle which would break first.", "notes_on_the_results": {"warnings": ["The first layer's atoms have moved sideways against one another by 0.9 Å in rms, so that layer has turned or rearranged under the rest of the film, and the results are for that structure. In PET-MAD this placing takes 1.30 J/m² to part, against a median of 1.28 for all 16."]}, "run_times": ["search of a film's placings with PET-MAD (104 atoms): 81 s on 16 vCPUs (AMD EPYC).", "r²SCAN+rVV10 relaxation of a slab, 6 runs (32 to 104 atoms): 34 to 523 s each on 16 vCPUs (AMD EPYC, Intel Xeon)."]}